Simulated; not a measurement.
{"material": "amorphous Si₀.₈Al₀.₂O₁.₉ on GaN", "family": "amorphous insulators on GaN and silicon carbide", "design": {"channel": "GaN", "host": "Si", "guest": "Al", "share": 0.2, "nitrogen": 0}, "what": "one periodic stack of amorphous Si₀.₈Al₀.₂O₁.₉ and GaN(0001), with two interfaces", "formula": "Al8Ga120H18N120O85Si32", "method": "Quenched from the melt with the learned potential PET-MAD, and partly relaxed in r²SCAN with the channel's inner planes held. The barriers use this stack's line-up, HSE06 edges for the channel, and dielectric-dependent PBE0 edges for the vibrating glass. The channel is two mirrored halves, whose backs are capped with hydrogen and face each other across a gap.", "check_against_measurements": {"summary": "Barriers for holes were compared with 18 photoemission values from three groups, mostly of simple oxides on GaN. A change of insulator within one group's values was 0.63 eV off, against 1.03 eV for predicting no change, but among the metal oxides alone it was hardly better than predicting no change. Barriers for electrons failed the same check (1.6 eV off, no better than no change), and oxynitrides, the interface's own dipole and the other properties are unchecked.", "properties": {"barrier for holes": {"bar": "missed, with an error in a change of 0.63 eV, where 0.5 was allowed and predicting no change gives 1.03", "least_change_taken_as_resolved": "0.65 eV"}}, "failed": {"barrier for electrons": "an error in a change of 1.63 eV, against a bar of 0.50 and 1.60 for predicting no change"}}, "known_limit": "Against 12 measured cases on GaN and SiC, ten of this method's conduction edges were within about 0.8 eV, as often high as low. MgO's was about 3 eV too low, and that of an oxide of Al and Ti 1.5 eV too high. So a change in the barrier for electrons between insulators was no better than predicting none.", "caveats": ["By our own rule, a cell is partly crystallised if its cations' strongest Bragg peak is over half a perfect crystal's. Glassy ones have 0.15 to 0.4 of it, and some lie between.", "The hybrid's gaps of these glasses can miss those of real films by about 2 eV either way. Silica's is 9.9 eV against a measured 8.9 (Afanas'ev and Stesmans, 2000), and MgO's barriers on GaN are 2.3 eV for holes and 0.1 for electrons, against a measured 1.2 and 2.8 (Supardan and colleagues, 2019)."], "against_photoemission": "This very pair wasn't compared. In the check's SiO₂ on GaN, the barrier for holes is within 0.1 eV of the median of 2 series of measurements (whose values span 1.2 eV). This design may miss by another amount.", "quench_ps": 13.8, "partly_crystallised": false, "strongest_bragg_peak_of_the_cations": 0.172, "barriers_ev": {"electrons": 4.515, "holes": 1.308}, "r2scan_gap_at_one_k_point_ev": 0.939, "largest_force_left_ev_angstrom": 0.068, "structure_from_learned_potential": {"lattice_angstrom": [[9.567, 5.524, 0.0], [-9.567, 5.524, 0.0], [0.0, 0.0, 47.432]], "sites_fractional": [["Ga", 0.9991, 0.5032, 0.5915], ["Ga", 0.1679, 0.8378, 0.5929], ["Ga", 0.0015, 0.0055, 0.5913], ["Ga", 0.1662, 0.34, 0.5959], ["Ga", 0.3339, 0.67, 0.5854], ["Ga", 0.3304, 0.1697, 0.594], ["Ga", 0.5022, 0.5049, 0.592], ["Ga", 0.665, 0.8383, 0.5895], ["Ga", 0.4938, 0.001, 0.5889], ["Ga", 0.663, 0.3339, 0.5929], ["Ga", 0.836, 0.6713, 0.5845], ["Ga", 0.8419, 0.1744, 0.5928], ["N", 0.1668, 0.6701, 0.5781], ["N", 0.3284, 0.0033, 0.5775], ["N", 0.1656, 0.1747, 0.5792], ["N", 0.3343, 0.5025, 0.5785], ["N", 0.4998, 0.8346, 0.5755], ["N", 0.497, 0.3362, 0.5789], ["N", 0.6692, 0.6731, 0.5771], ["N", 0.8326, 0.0022, 0.5782], ["N", 0.6697, 0.1685, 0.5792], ["N", 0.8303, 0.5012, 0.5778], ["N", 0.0019, 0.8396, 0.5774], ["N", 0.0049, 0.3405, 0.5779], ["Ga", 0.1653, 0.667, 0.5363], ["Ga", 0.332, 0.0008, 0.5368], ["Ga", 0.1674, 0.169, 0.5378], ["Ga", 0.3325, 0.4979, 0.5367], ["Ga", 0.5007, 0.8341, 0.535], ["Ga", 0.4991, 0.3328, 0.5376], ["Ga", 0.6655, 0.6671, 0.5357], ["Ga", 0.8339, 0.001, 0.5368], ["Ga", 0.6683, 0.1675, 0.5374], ["Ga", 0.8325, 0.4981, 0.5362], ["Ga", 0.002, 0.836, 0.536], ["Ga", 0.0017, 0.3338, 0.5373], ["N", 0.0, 0.5, 0.5233], ["N", 0.1667, 0.8333, 0.5233], ["N", 0.0, 0.0, 0.5233], ["N", 0.1667, 0.3333, 0.5233], ["N", 0.3333, 0.6667, 0.5233], ["N", 0.3333, 0.1667, 0.5233], ["N", 0.5, 0.5, 0.5233], ["N", 0.6667, 0.8333, 0.5233], ["N", 0.5, 0.0, 0.5233], ["N", 0.6667, 0.3333, 0.5233], ["N", 0.8333, 0.6667, 0.5233], ["N", 0.8333, 0.1667, 0.5233], ["Ga", 0.0, 0.5, 0.482], ["Ga", 0.1667, 0.8333, 0.482], ["Ga", 0.0, 0.0, 0.482], ["Ga", 0.1667, 0.3333, 0.482], ["Ga", 0.3333, 0.6667, 0.482], ["Ga", 0.3333, 0.1667, 0.482], ["Ga", 0.5, 0.5, 0.482], ["Ga", 0.6667, 0.8333, 0.482], ["Ga", 0.5, 0.0, 0.482], ["Ga", 0.6667, 0.3333, 0.482], ["Ga", 0.8333, 0.6667, 0.482], ["Ga", 0.8333, 0.1667, 0.482], ["N", 0.1667, 0.6667, 0.4685], ["N", 0.3333, 1.0, 0.4685], ["N", 0.1667, 0.1667, 0.4685], ["N", 0.3333, 0.5, 0.4685], ["N", 0.5, 0.8333, 0.4685], ["N", 0.5, 0.3333, 0.4685], ["N", 0.6667, 0.6667, 0.4685], ["N", 0.8333, 1.0, 0.4685], ["N", 0.6667, 0.1667, 0.4685], ["N", 0.8333, 0.5, 0.4685], ["N", 0.0, 0.8333, 0.4685], ["N", 1.0, 0.3333, 0.4685], ["Ga", 0.1667, 0.6667, 0.4273], ["Ga", 0.3333, 1.0, 0.4273], ["Ga", 0.1667, 0.1667, 0.4273], ["Ga", 0.3333, 0.5, 0.4273], ["Ga", 0.5, 0.8333, 0.4273], ["Ga", 0.5, 0.3333, 0.4273], ["Ga", 0.6667, 0.6667, 0.4273], ["Ga", 0.8333, 1.0, 0.4273], ["Ga", 0.6667, 0.1667, 0.4273], ["Ga", 0.8333, 0.5, 0.4273], ["Ga", 0.0, 0.8333, 0.4273], ["Ga", 1.0, 0.3333, 0.4273], ["N", 0.0, 0.5, 0.4138], ["N", 0.1667, 0.8333, 0.4138], ["N", 0.0, 0.0, 0.4138], ["N", 0.1667, 0.3333, 0.4138], ["N", 0.3333, 0.6667, 0.4138], ["N", 0.3333, 0.1667, 0.4138], ["N", 0.5, 0.5, 0.4138], ["N", 0.6667, 0.8333, 0.4138], ["N", 0.5, 0.0, 0.4138], ["N", 0.6667, 0.3333, 0.4138], ["N", 0.8333, 0.6667, 0.4138], ["N", 0.8333, 0.1667, 0.4138], ["Ga", 0.0, 0.5, 0.3725], ["Ga", 0.1667, 0.8333, 0.3725], ["Ga", 0.0, 0.0, 0.3725], ["Ga", 0.1667, 0.3333, 0.3725], ["Ga", 0.3333, 0.6667, 0.3725], ["Ga", 0.3333, 0.1667, 0.3725], ["Ga", 0.5, 0.5, 0.3725], ["Ga", 0.6667, 0.8333, 0.3725], ["Ga", 0.5, 0.0, 0.3725], ["Ga", 0.6667, 0.3333, 0.3725], ["Ga", 0.8333, 0.6667, 0.3725], ["Ga", 0.8333, 0.1667, 0.3725], ["N", 0.1667, 0.6667, 0.359], ["N", 0.3333, 1.0, 0.359], ["N", 0.1667, 0.1667, 0.359], ["N", 0.3333, 0.5, 0.359], ["N", 0.5, 0.8333, 0.359], ["N", 0.5, 0.3333, 0.359], ["N", 0.6667, 0.6667, 0.359], ["N", 0.8333, 1.0, 0.359], ["N", 0.6667, 0.1667, 0.359], ["N", 0.8333, 0.5, 0.359], ["N", 0.0, 0.8333, 0.359], ["N", 1.0, 0.3333, 0.359], ["H", 0.3333, 1.0, 0.3375], ["H", 0.1667, 0.1667, 0.3375], ["H", 0.3333, 0.5, 0.3375], ["H", 0.5, 0.8333, 0.3375], ["H", 0.6667, 0.6667, 0.3375], ["H", 0.6667, 0.1667, 0.3375], ["H", 0.8333, 0.5, 0.3375], ["H", 0.0, 0.8333, 0.3375], ["H", 1.0, 0.3333, 0.3375], ["Ga", 0.0094, 0.5011, 0.9997], ["Ga", 0.1621, 0.8307, 0.0068], ["Ga", 0.9948, 0.996, 0.9996], ["Ga", 0.1653, 0.328, 0.9993], ["Ga", 0.3388, 0.6698, 0.0028], ["Ga", 0.3282, 0.1637, 0.0004], ["Ga", 0.4989, 0.501, 0.9962], ["Ga", 0.6693, 0.8357, 0.0017], ["Ga", 0.499, 0.009, 0.9992], ["Ga", 0.675, 0.346, 0.9984], ["Ga", 0.8166, 0.639, 0.9984], ["Ga", 0.8331, 0.1643, 0.0005], ["N", 0.1721, 0.6695, 0.0149], ["N", 0.3275, 0.9985, 0.0146], ["N", 0.1635, 0.1615, 0.0145], ["N", 0.3321, 0.4977, 0.0131], ["N", 0.5014, 0.8422, 0.0137], ["N", 0.498, 0.333, 0.0111], ["N", 0.6652, 0.6617, 0.013], ["N", 0.834, 0.998, 0.015], ["N", 0.6677, 0.1737, 0.0124], ["N", 0.8455, 0.4977, 0.0153], ["N", 0.9879, 0.8202, 0.011], ["N", 0.0019, 0.3323, 0.013], ["Ga", 0.1669, 0.6654, 0.056], ["Ga", 0.3343, 0.0013, 0.0557], ["Ga", 0.1663, 0.1663, 0.0549], ["Ga", 0.3335, 0.4984, 0.0543], ["Ga", 0.5007, 0.8355, 0.0549], ["Ga", 0.5002, 0.3342, 0.0535], ["Ga", 0.6662, 0.6652, 0.0542], ["Ga", 0.8336, 1.0, 0.0553], ["Ga", 0.6674, 0.1686, 0.054], ["Ga", 0.835, 0.4997, 0.0553], ["Ga", 0.996, 0.8315, 0.0546], ["Ga", 0.0005, 0.3332, 0.0543], ["N", 0.0, 0.5, 0.0682], ["N", 0.1667, 0.8333, 0.0682], ["N", 0.0, 0.0, 0.0682], ["N", 0.1667, 0.3333, 0.0682], ["N", 0.3333, 0.6667, 0.0682], ["N", 0.3333, 0.1667, 0.0682], ["N", 0.5, 0.5, 0.0682], ["N", 0.6667, 0.8333, 0.0682], ["N", 0.5, 0.0, 0.0682], ["N", 0.6667, 0.3333, 0.0682], ["N", 0.8333, 0.6667, 0.0682], ["N", 0.8333, 0.1667, 0.0682], ["Ga", 0.0, 0.5, 0.1095], ["Ga", 0.1667, 0.8333, 0.1095], ["Ga", 0.0, 0.0, 0.1095], ["Ga", 0.1667, 0.3333, 0.1095], ["Ga", 0.3333, 0.6667, 0.1095], ["Ga", 0.3333, 0.1667, 0.1095], ["Ga", 0.5, 0.5, 0.1095], ["Ga", 0.6667, 0.8333, 0.1095], ["Ga", 0.5, 0.0, 0.1095], ["Ga", 0.6667, 0.3333, 0.1095], ["Ga", 0.8333, 0.6667, 0.1095], ["Ga", 0.8333, 0.1667, 0.1095], ["N", 0.1667, 0.6667, 0.123], ["N", 0.3333, 1.0, 0.123], ["N", 0.1667, 0.1667, 0.123], ["N", 0.3333, 0.5, 0.123], ["N", 0.5, 0.8333, 0.123], ["N", 0.5, 0.3333, 0.123], ["N", 0.6667, 0.6667, 0.123], ["N", 0.8333, 1.0, 0.123], ["N", 0.6667, 0.1667, 0.123], ["N", 0.8333, 0.5, 0.123], ["N", 0.0, 0.8333, 0.123], ["N", 1.0, 0.3333, 0.123], ["Ga", 0.1667, 0.6667, 0.1643], ["Ga", 0.3333, 1.0, 0.1643], ["Ga", 0.1667, 0.1667, 0.1643], ["Ga", 0.3333, 0.5, 0.1643], ["Ga", 0.5, 0.8333, 0.1643], ["Ga", 0.5, 0.3333, 0.1643], ["Ga", 0.6667, 0.6667, 0.1643], ["Ga", 0.8333, 1.0, 0.1643], ["Ga", 0.6667, 0.1667, 0.1643], ["Ga", 0.8333, 0.5, 0.1643], ["Ga", 0.0, 0.8333, 0.1643], ["Ga", 1.0, 0.3333, 0.1643], ["N", 0.0, 0.5, 0.1778], ["N", 0.1667, 0.8333, 0.1778], ["N", 0.0, 0.0, 0.1778], ["N", 0.1667, 0.3333, 0.1778], ["N", 0.3333, 0.6667, 0.1778], ["N", 0.3333, 0.1667, 0.1778], ["N", 0.5, 0.5, 0.1778], ["N", 0.6667, 0.8333, 0.1778], ["N", 0.5, 0.0, 0.1778], ["N", 0.6667, 0.3333, 0.1778], ["N", 0.8333, 0.6667, 0.1778], ["N", 0.8333, 0.1667, 0.1778], ["Ga", 0.0, 0.5, 0.219], ["Ga", 0.1667, 0.8333, 0.219], ["Ga", 0.0, 0.0, 0.219], ["Ga", 0.1667, 0.3333, 0.219], ["Ga", 0.3333, 0.6667, 0.219], ["Ga", 0.3333, 0.1667, 0.219], ["Ga", 0.5, 0.5, 0.219], ["Ga", 0.6667, 0.8333, 0.219], ["Ga", 0.5, 0.0, 0.219], ["Ga", 0.6667, 0.3333, 0.219], ["Ga", 0.8333, 0.6667, 0.219], ["Ga", 0.8333, 0.1667, 0.219], ["N", 0.1667, 0.6667, 0.2325], ["N", 0.3333, 1.0, 0.2325], ["N", 0.1667, 0.1667, 0.2325], ["N", 0.3333, 0.5, 0.2325], ["N", 0.5, 0.8333, 0.2325], ["N", 0.5, 0.3333, 0.2325], ["N", 0.6667, 0.6667, 0.2325], ["N", 0.8333, 1.0, 0.2325], ["N", 0.6667, 0.1667, 0.2325], ["N", 0.8333, 0.5, 0.2325], ["N", 0.0, 0.8333, 0.2325], ["N", 1.0, 0.3333, 0.2325], ["H", 0.3333, 1.0, 0.254], ["H", 0.1667, 0.1667, 0.254], ["H", 0.3333, 0.5, 0.254], ["H", 0.5, 0.8333, 0.254], ["H", 0.6667, 0.6667, 0.254], ["H", 0.6667, 0.1667, 0.254], ["H", 0.8333, 0.5, 0.254], ["H", 0.0, 0.8333, 0.254], ["H", 1.0, 0.3333, 0.254], ["Si", 0.3777, 0.7592, 0.6775], ["O", 0.6216, 0.0243, 0.9258], ["Si", 0.414, 0.4062, 0.8635], ["O", 0.5176, 0.2306, 0.7728], ["Si", 0.1125, 0.7797, 0.6617], ["O", 0.5776, 0.0549, 0.7233], ["O", 0.6327, 0.3223, 0.6302], ["Al", 0.7573, 0.8517, 0.6953], ["O", 0.4703, 0.0658, 0.965], ["O", 0.7985, 0.3986, 0.7655], ["O", 0.2229, 0.3927, 0.6329], ["O", 0.3648, 0.0901, 0.7246], ["Si", 0.5088, 0.6886, 0.9496], ["Si", 0.2789, 0.8682, 0.9036], ["Si", 0.9596, 0.9874, 0.8359], ["Si", 0.2458, 0.5011, 0.8875], ["Si", 0.1635, 0.5387, 0.7724], ["O", 0.9823, 0.0842, 0.8679], ["Si", 0.8572, 0.2998, 0.7766], ["O", 0.6389, 0.8172, 0.9644], ["O", 0.8031, 0.3559, 0.6724], ["O", 0.9921, 0.4453, 0.8386], ["O", 0.8781, 0.1594, 0.9106], ["O", 0.1108, 0.915, 0.6737], ["O", 0.4909, 0.5409, 0.9586], ["O", 0.2099, 0.5397, 0.9177], ["O", 0.5307, 0.8999, 0.6754], ["O", 0.1549, 0.8022, 0.8817], ["O", 0.6938, 0.9372, 0.882], ["O", 0.6218, 0.3146, 0.7221], ["O", 0.2263, 0.776, 0.9331], ["O", 0.3283, 0.0251, 0.9152], ["Si", 0.9451, 0.0871, 0.6498], ["O", 0.3135, 0.9389, 0.7827], ["Si", 0.5638, 0.894, 0.904], ["O", 0.3931, 0.6621, 0.6525], ["O", 0.8412, 0.7912, 0.7189], ["O", 0.254, 0.5677, 0.8038], ["Si", 0.2031, 0.6276, 0.9435], ["O", 0.3561, 0.6856, 0.7071], ["Al", 0.1646, 0.0607, 0.6533], ["O", 0.8254, 0.119, 0.9643], ["O", 0.1373, 0.7341, 0.8241], ["Si", 0.8345, 0.0894, 0.88], ["O", 0.144, 0.6736, 0.7712], ["O", 0.2879, 0.1433, 0.96], ["O", 0.4454, 0.9309, 0.6245], ["O", 0.5215, 0.7191, 0.8211], ["O", 0.4425, 0.5221, 0.7826], ["O", 0.7729, 0.2981, 0.94], ["Si", 0.7734, 0.1553, 0.936], ["Si", 0.3362, 0.5397, 0.7187], ["O", 0.0642, 0.4181, 0.6729], ["Si", 0.5503, 0.6839, 0.6478], ["O", 0.1402, 0.1456, 0.9149], ["O", 0.6304, 0.8473, 0.6296], ["O", 0.3662, 0.4447, 0.834], ["Al", 0.3558, 0.0913, 0.762], ["Si", 0.4122, 0.1272, 0.9411], ["O", 0.0253, 0.399, 0.7798], ["O", 0.212, 0.1142, 0.767], ["O", 0.7216, 0.9177, 0.7278], ["O", 0.6481, 0.5021, 0.7586], ["Si", 0.1745, 0.367, 0.6656], ["Al", 0.1535, 0.5844, 0.8338], ["O", 0.3012, 0.1395, 0.631], ["O", 0.0018, 0.9967, 0.6311], ["O", 0.8324, 0.9937, 0.6721], ["Si", 0.1428, 0.2038, 0.8839], ["O", 0.2602, 0.7945, 0.6705], ["Si", 0.8371, 0.3141, 0.8391], ["O", 0.0175, 0.0067, 0.9616], ["Si", 0.5193, 0.1526, 0.7122], ["Al", 0.6596, 0.8568, 0.8037], ["O", 0.6865, 0.7426, 0.769], ["Si", 0.1422, 0.1494, 0.9489], ["Si", 0.1678, 0.8074, 0.7909], ["O", 0.9288, 0.1829, 0.6267], ["O", 0.0697, 0.5458, 0.9632], ["Si", 0.6422, 0.354, 0.7554], ["O", 0.0272, 0.9026, 0.8474], ["O", 0.3522, 0.6739, 0.9624], ["O", 0.752, 0.4961, 0.9038], ["O", 0.5188, 0.2812, 0.9316], ["O", 0.8006, 0.9189, 0.8269], ["O", 0.7321, 0.3512, 0.8554], ["O", 0.5476, 0.5681, 0.6279], ["Si", 0.8064, 0.8541, 0.7461], ["O", 0.1001, 0.7813, 0.6276], ["O", 0.2818, 0.4251, 0.6926], ["Si", 0.6601, 0.2479, 0.6565], ["O", 0.0497, 0.8541, 0.788], ["O", 0.636, 0.711, 0.6758], ["O", 0.1621, 0.2931, 0.9616], ["O", 0.1005, 0.1866, 0.667], ["O", 0.9612, 0.4694, 0.6278], ["O", 0.6184, 0.9418, 0.7797], ["Si", 0.5752, 0.9586, 0.644], ["Si", 0.4055, 0.5679, 0.812], ["O", 0.7228, 0.4871, 0.9689], ["O", 0.5186, 0.7407, 0.9175], ["O", 0.4201, 0.8745, 0.8909], ["O", 0.9962, 0.6244, 0.6727], ["O", 0.2523, 0.6017, 0.8628], ["O", 0.4865, 0.5683, 0.7297], ["O", 0.2342, 0.5084, 0.7457], ["O", 0.5287, 0.1688, 0.6774], ["O", 0.1238, 0.3386, 0.8819], ["O", 0.0572, 0.0861, 0.8109], ["Al", 0.6968, 0.4018, 0.9343], ["O", 0.864, 0.6226, 0.8565], ["Si", 0.5638, 0.5808, 0.7595], ["Si", 0.9569, 0.4696, 0.6615], ["Si", 0.7354, 0.4858, 0.8702], ["O", 0.8274, 0.18, 0.755], ["O", 0.9287, 0.9727, 0.7643], ["O", 0.3883, 0.4921, 0.8885], ["Si", 0.0704, 0.0118, 0.7819], ["Al", 0.0349, 0.7571, 0.8546], ["O", 0.8206, 0.1806, 0.8565], ["Al", 0.6736, 0.0273, 0.7479], ["O", 0.7928, 0.2496, 0.808], ["O", 0.5748, 0.4514, 0.8622], ["O", 0.288, 0.2397, 0.8683], ["O", 0.686, 0.1219, 0.6429]]}, "structure_after_r2scan": {"lattice_angstrom": [[9.567, 5.524, 0.0], [-9.567, 5.524, 0.0], [0.0, 0.0, 47.432]], "sites_fractional": [["Ga", 0.9992, 0.5004, 0.5922], ["Ga", 0.1668, 0.8341, 0.5932], ["Ga", 0.0018, 0.0036, 0.5915], ["Ga", 0.1672, 0.3375, 0.596], ["Ga", 0.3359, 0.6701, 0.5866], ["Ga", 0.3306, 0.166, 0.5943], ["Ga", 0.5034, 0.5025, 0.5922], ["Ga", 0.6659, 0.8357, 0.5895], ["Ga", 0.4945, 0.9982, 0.5894], ["Ga", 0.6635, 0.3309, 0.5936], ["Ga", 0.8381, 0.6702, 0.5859], ["Ga", 0.8423, 0.1722, 0.5935], ["N", 0.1672, 0.6671, 0.5784], ["N", 0.329, 0.9999, 0.5777], ["N", 0.1664, 0.1725, 0.5793], ["N", 0.3357, 0.5019, 0.5789], ["N", 0.5017, 0.8332, 0.5755], ["N", 0.4976, 0.3335, 0.5791], ["N", 0.6709, 0.6714, 0.5773], ["N", 0.8332, 0.0006, 0.5783], ["N", 0.67, 0.1661, 0.5793], ["N", 0.8305, 0.4993, 0.5783], ["N", 0.0029, 0.8385, 0.5773], ["N", 0.0052, 0.3376, 0.5781], ["Ga", 0.1656, 0.6666, 0.5367], ["Ga", 0.332, 0.0005, 0.537], ["Ga", 0.1674, 0.1687, 0.538], ["Ga", 0.3327, 0.4982, 0.5372], ["Ga", 0.5006, 0.8339, 0.5352], ["Ga", 0.499, 0.3324, 0.5379], ["Ga", 0.6662, 0.6671, 0.536], ["Ga", 0.834, 0.001, 0.5371], ["Ga", 0.6684, 0.1672, 0.5377], ["Ga", 0.8325, 0.4981, 0.5367], ["Ga", 0.0017, 0.8357, 0.5362], ["Ga", 0.0017, 0.3334, 0.5376], ["N", 0.0, 0.5, 0.5233], ["N", 0.1667, 0.8333, 0.5233], ["N", 0.0, 0.0, 0.5233], ["N", 0.1667, 0.3333, 0.5233], ["N", 0.3333, 0.6667, 0.5233], ["N", 0.3333, 0.1667, 0.5233], ["N", 0.5, 0.5, 0.5233], ["N", 0.6667, 0.8333, 0.5233], ["N", 0.5, 0.0, 0.5233], ["N", 0.6667, 0.3333, 0.5233], ["N", 0.8333, 0.6667, 0.5233], ["N", 0.8333, 0.1667, 0.5233], ["Ga", 0.0, 0.5, 0.482], ["Ga", 0.1667, 0.8333, 0.482], ["Ga", 0.0, 0.0, 0.482], ["Ga", 0.1667, 0.3333, 0.482], ["Ga", 0.3333, 0.6667, 0.482], ["Ga", 0.3333, 0.1667, 0.482], ["Ga", 0.5, 0.5, 0.482], ["Ga", 0.6667, 0.8333, 0.482], ["Ga", 0.5, 0.0, 0.482], ["Ga", 0.6667, 0.3333, 0.482], ["Ga", 0.8333, 0.6667, 0.482], ["Ga", 0.8333, 0.1667, 0.482], ["N", 0.1667, 0.6667, 0.4685], ["N", 0.3333, 1.0, 0.4685], ["N", 0.1667, 0.1667, 0.4685], ["N", 0.3333, 0.5, 0.4685], ["N", 0.5, 0.8333, 0.4685], ["N", 0.5, 0.3333, 0.4685], ["N", 0.6667, 0.6667, 0.4685], ["N", 0.8333, 1.0, 0.4685], ["N", 0.6667, 0.1667, 0.4685], ["N", 0.8333, 0.5, 0.4685], ["N", 0.0, 0.8333, 0.4685], ["N", 1.0, 0.3333, 0.4685], ["Ga", 0.1667, 0.6667, 0.4273], ["Ga", 0.3333, 1.0, 0.4273], ["Ga", 0.1667, 0.1667, 0.4273], ["Ga", 0.3333, 0.5, 0.4273], ["Ga", 0.5, 0.8333, 0.4273], ["Ga", 0.5, 0.3333, 0.4273], ["Ga", 0.6667, 0.6667, 0.4273], ["Ga", 0.8333, 1.0, 0.4273], ["Ga", 0.6667, 0.1667, 0.4273], ["Ga", 0.8333, 0.5, 0.4273], ["Ga", 0.0, 0.8333, 0.4273], ["Ga", 1.0, 0.3333, 0.4273], ["N", 0.0, 0.5, 0.4138], ["N", 0.1667, 0.8333, 0.4138], ["N", 0.0, 0.0, 0.4138], ["N", 0.1667, 0.3333, 0.4138], ["N", 0.3333, 0.6667, 0.4138], ["N", 0.3333, 0.1667, 0.4138], ["N", 0.5, 0.5, 0.4138], ["N", 0.6667, 0.8333, 0.4138], ["N", 0.5, 0.0, 0.4138], ["N", 0.6667, 0.3333, 0.4138], ["N", 0.8333, 0.6667, 0.4138], ["N", 0.8333, 0.1667, 0.4138], ["Ga", 0.0, 0.5, 0.3725], ["Ga", 0.1667, 0.8333, 0.3725], ["Ga", 0.0, 0.0, 0.3725], ["Ga", 0.1667, 0.3333, 0.3725], ["Ga", 0.3333, 0.6667, 0.3725], ["Ga", 0.3333, 0.1667, 0.3725], ["Ga", 0.5, 0.5, 0.3725], ["Ga", 0.6667, 0.8333, 0.3725], ["Ga", 0.5, 0.0, 0.3725], ["Ga", 0.6667, 0.3333, 0.3725], ["Ga", 0.8333, 0.6667, 0.3725], ["Ga", 0.8333, 0.1667, 0.3725], ["N", 0.1667, 0.6667, 0.359], ["N", 0.3333, 1.0, 0.359], ["N", 0.1667, 0.1667, 0.359], ["N", 0.3333, 0.5, 0.359], ["N", 0.5, 0.8333, 0.359], ["N", 0.5, 0.3333, 0.359], ["N", 0.6667, 0.6667, 0.359], ["N", 0.8333, 1.0, 0.359], ["N", 0.6667, 0.1667, 0.359], ["N", 0.8333, 0.5, 0.359], ["N", 0.0, 0.8333, 0.359], ["N", 1.0, 0.3333, 0.359], ["H", 0.3333, 1.0, 0.3375], ["H", 0.1667, 0.1667, 0.3375], ["H", 0.3333, 0.5, 0.3375], ["H", 0.5, 0.8333, 0.3375], ["H", 0.6667, 0.6667, 0.3375], ["H", 0.6667, 0.1667, 0.3375], ["H", 0.8333, 0.5, 0.3375], ["H", 0.0, 0.8333, 0.3375], ["H", 1.0, 0.3333, 0.3375], ["Ga", 0.01, 0.4994, 0.9994], ["Ga", 0.1631, 0.8304, 0.0063], ["Ga", 0.9944, 0.9945, 0.9998], ["Ga", 0.1652, 0.3264, 0.9989], ["Ga", 0.3387, 0.6683, 0.0023], ["Ga", 0.3272, 0.1621, 0.0003], ["Ga", 0.4994, 0.5, 0.9961], ["Ga", 0.6685, 0.8336, 0.0017], ["Ga", 0.4977, 0.0061, 0.9989], ["Ga", 0.6751, 0.3449, 0.9982], ["Ga", 0.8167, 0.6384, 0.9983], ["Ga", 0.8336, 0.163, 0.9988], ["N", 0.1723, 0.6687, 0.0145], ["N", 0.328, 0.9982, 0.0147], ["N", 0.1634, 0.1604, 0.0146], ["N", 0.3321, 0.4966, 0.0129], ["N", 0.5007, 0.8403, 0.0138], ["N", 0.4976, 0.3316, 0.0111], ["N", 0.6654, 0.6605, 0.0132], ["N", 0.8332, 0.9978, 0.0145], ["N", 0.668, 0.1718, 0.0117], ["N", 0.846, 0.4967, 0.0151], ["N", 0.9886, 0.8194, 0.0113], ["N", 0.0014, 0.3301, 0.0128], ["Ga", 0.167, 0.6653, 0.0557], ["Ga", 0.3342, 0.0013, 0.0556], ["Ga", 0.1664, 0.1664, 0.0548], ["Ga", 0.3333, 0.4982, 0.0541], ["Ga", 0.5003, 0.8352, 0.0547], ["Ga", 0.4999, 0.334, 0.0534], ["Ga", 0.6661, 0.6651, 0.0542], ["Ga", 0.8335, 0.0003, 0.0549], ["Ga", 0.6677, 0.1684, 0.0535], ["Ga", 0.8352, 0.4996, 0.0551], ["Ga", 0.996, 0.8313, 0.0544], ["Ga", 0.0002, 0.3326, 0.0539], ["N", 0.0, 0.5, 0.0682], ["N", 0.1667, 0.8333, 0.0682], ["N", 0.0, 0.0, 0.0682], ["N", 0.1667, 0.3333, 0.0682], ["N", 0.3333, 0.6667, 0.0682], ["N", 0.3333, 0.1667, 0.0682], ["N", 0.5, 0.5, 0.0682], ["N", 0.6667, 0.8333, 0.0682], ["N", 0.5, 0.0, 0.0682], ["N", 0.6667, 0.3333, 0.0682], ["N", 0.8333, 0.6667, 0.0682], ["N", 0.8333, 0.1667, 0.0682], ["Ga", 0.0, 0.5, 0.1095], ["Ga", 0.1667, 0.8333, 0.1095], ["Ga", 0.0, 0.0, 0.1095], ["Ga", 0.1667, 0.3333, 0.1095], ["Ga", 0.3333, 0.6667, 0.1095], ["Ga", 0.3333, 0.1667, 0.1095], ["Ga", 0.5, 0.5, 0.1095], ["Ga", 0.6667, 0.8333, 0.1095], ["Ga", 0.5, 0.0, 0.1095], ["Ga", 0.6667, 0.3333, 0.1095], ["Ga", 0.8333, 0.6667, 0.1095], ["Ga", 0.8333, 0.1667, 0.1095], ["N", 0.1667, 0.6667, 0.123], ["N", 0.3333, 1.0, 0.123], ["N", 0.1667, 0.1667, 0.123], ["N", 0.3333, 0.5, 0.123], ["N", 0.5, 0.8333, 0.123], ["N", 0.5, 0.3333, 0.123], ["N", 0.6667, 0.6667, 0.123], ["N", 0.8333, 1.0, 0.123], ["N", 0.6667, 0.1667, 0.123], ["N", 0.8333, 0.5, 0.123], ["N", 0.0, 0.8333, 0.123], ["N", 1.0, 0.3333, 0.123], ["Ga", 0.1667, 0.6667, 0.1643], ["Ga", 0.3333, 1.0, 0.1643], ["Ga", 0.1667, 0.1667, 0.1643], ["Ga", 0.3333, 0.5, 0.1643], ["Ga", 0.5, 0.8333, 0.1643], ["Ga", 0.5, 0.3333, 0.1643], ["Ga", 0.6667, 0.6667, 0.1643], ["Ga", 0.8333, 1.0, 0.1643], ["Ga", 0.6667, 0.1667, 0.1643], ["Ga", 0.8333, 0.5, 0.1643], ["Ga", 0.0, 0.8333, 0.1643], ["Ga", 1.0, 0.3333, 0.1643], ["N", 0.0, 0.5, 0.1778], ["N", 0.1667, 0.8333, 0.1778], ["N", 0.0, 0.0, 0.1778], ["N", 0.1667, 0.3333, 0.1778], ["N", 0.3333, 0.6667, 0.1778], ["N", 0.3333, 0.1667, 0.1778], ["N", 0.5, 0.5, 0.1778], ["N", 0.6667, 0.8333, 0.1778], ["N", 0.5, 0.0, 0.1778], ["N", 0.6667, 0.3333, 0.1778], ["N", 0.8333, 0.6667, 0.1778], ["N", 0.8333, 0.1667, 0.1778], ["Ga", 0.0, 0.5, 0.219], ["Ga", 0.1667, 0.8333, 0.219], ["Ga", 0.0, 0.0, 0.219], ["Ga", 0.1667, 0.3333, 0.219], ["Ga", 0.3333, 0.6667, 0.219], ["Ga", 0.3333, 0.1667, 0.219], ["Ga", 0.5, 0.5, 0.219], ["Ga", 0.6667, 0.8333, 0.219], ["Ga", 0.5, 0.0, 0.219], ["Ga", 0.6667, 0.3333, 0.219], ["Ga", 0.8333, 0.6667, 0.219], ["Ga", 0.8333, 0.1667, 0.219], ["N", 0.1667, 0.6667, 0.2325], ["N", 0.3333, 1.0, 0.2325], ["N", 0.1667, 0.1667, 0.2325], ["N", 0.3333, 0.5, 0.2325], ["N", 0.5, 0.8333, 0.2325], ["N", 0.5, 0.3333, 0.2325], ["N", 0.6667, 0.6667, 0.2325], ["N", 0.8333, 1.0, 0.2325], ["N", 0.6667, 0.1667, 0.2325], ["N", 0.8333, 0.5, 0.2325], ["N", 0.0, 0.8333, 0.2325], ["N", 1.0, 0.3333, 0.2325], ["H", 0.3333, 1.0, 0.254], ["H", 0.1667, 0.1667, 0.254], ["H", 0.3333, 0.5, 0.254], ["H", 0.5, 0.8333, 0.254], ["H", 0.6667, 0.6667, 0.254], ["H", 0.6667, 0.1667, 0.254], ["H", 0.8333, 0.5, 0.254], ["H", 0.0, 0.8333, 0.254], ["H", 1.0, 0.3333, 0.254], ["Si", 0.371, 0.7421, 0.6769], ["O", 0.6242, 0.0184, 0.9262], ["Si", 0.4138, 0.3891, 0.8633], ["O", 0.5213, 0.2155, 0.7709], ["Si", 0.1037, 0.7611, 0.6608], ["O", 0.6082, 0.0704, 0.7234], ["O", 0.6253, 0.3075, 0.6305], ["Al", 0.7587, 0.8442, 0.6962], ["O", 0.4607, 0.0488, 0.9642], ["O", 0.7954, 0.3742, 0.7567], ["O", 0.2224, 0.3824, 0.6332], ["O", 0.3638, 0.0508, 0.7251], ["Si", 0.5114, 0.6876, 0.9492], ["Si", 0.2763, 0.8599, 0.9032], ["Si", 0.9576, 0.9747, 0.8356], ["Si", 0.2525, 0.4922, 0.8872], ["Si", 0.1649, 0.5289, 0.7728], ["O", 0.9805, 0.0763, 0.8673], ["Si", 0.8528, 0.2968, 0.7769], ["O", 0.6396, 0.8159, 0.9646], ["O", 0.7966, 0.3367, 0.6726], ["O", 0.9984, 0.4384, 0.841], ["O", 0.8713, 0.1702, 0.9067], ["O", 0.108, 0.8985, 0.6732], ["O", 0.4929, 0.5399, 0.9586], ["O", 0.2185, 0.5324, 0.9177], ["O", 0.5212, 0.8868, 0.6754], ["O", 0.1526, 0.7902, 0.8813], ["O", 0.6931, 0.9372, 0.8809], ["O", 0.5925, 0.3025, 0.7191], ["O", 0.2227, 0.7659, 0.9324], ["O", 0.3211, 0.0159, 0.9149], ["Si", 0.9433, 0.0777, 0.6501], ["O", 0.3196, 0.9305, 0.7852], ["Si", 0.5655, 0.8917, 0.9036], ["O", 0.3939, 0.6483, 0.6523], ["O", 0.8408, 0.779, 0.7189], ["O", 0.2546, 0.5524, 0.8041], ["Si", 0.2053, 0.6199, 0.9428], ["O", 0.3488, 0.6715, 0.7069], ["Al", 0.1602, 0.046, 0.6533], ["O", 0.8386, 0.1271, 0.9623], ["O", 0.1383, 0.7216, 0.8246], ["Si", 0.8333, 0.0884, 0.8771], ["O", 0.1542, 0.6686, 0.7713], ["O", 0.2828, 0.1333, 0.9602], ["O", 0.4388, 0.9159, 0.624], ["O", 0.5229, 0.7007, 0.8214], ["O", 0.4434, 0.5073, 0.7824], ["O", 0.7643, 0.2931, 0.9409], ["Si", 0.7744, 0.1565, 0.9345], ["Si", 0.3345, 0.5282, 0.7191], ["O", 0.06, 0.4036, 0.6727], ["Si", 0.5531, 0.6749, 0.6482], ["O", 0.132, 0.1358, 0.9149], ["O", 0.6277, 0.8372, 0.6298], ["O", 0.3654, 0.427, 0.8338], ["Al", 0.3579, 0.0724, 0.7622], ["Si", 0.4057, 0.1163, 0.941], ["O", 0.0207, 0.3973, 0.7805], ["O", 0.216, 0.0996, 0.7667], ["O", 0.7271, 0.911, 0.7288], ["O", 0.649, 0.4891, 0.7583], ["Si", 0.1729, 0.3551, 0.6658], ["Al", 0.159, 0.5749, 0.8345], ["O", 0.2951, 0.1233, 0.6307], ["O", 0.9981, 0.9861, 0.6312], ["O", 0.8319, 0.9849, 0.6726], ["Si", 0.1403, 0.193, 0.8834], ["O", 0.2504, 0.7691, 0.6675], ["Si", 0.8401, 0.3145, 0.8399], ["O", 0.0143, 0.002, 0.962], ["Si", 0.5171, 0.135, 0.7118], ["Al", 0.6559, 0.8389, 0.8032], ["O", 0.6884, 0.7294, 0.7691], ["Si", 0.1392, 0.143, 0.9488], ["Si", 0.1731, 0.7974, 0.7919], ["O", 0.9276, 0.1744, 0.6273], ["O", 0.074, 0.5368, 0.963], ["Si", 0.6365, 0.3397, 0.752], ["O", 0.0181, 0.8864, 0.8486], ["O", 0.3549, 0.6728, 0.962], ["O", 0.7454, 0.4982, 0.9053], ["O", 0.5124, 0.2724, 0.9327], ["O", 0.7999, 0.9075, 0.8258], ["O", 0.7435, 0.337, 0.8624], ["O", 0.5543, 0.5613, 0.6281], ["Si", 0.8089, 0.842, 0.7464], ["O", 0.0843, 0.7622, 0.6266], ["O", 0.2797, 0.4141, 0.6928], ["Si", 0.6538, 0.231, 0.6563], ["O", 0.0537, 0.8417, 0.7885], ["O", 0.6372, 0.7047, 0.6763], ["O", 0.1645, 0.2887, 0.9615], ["O", 0.0998, 0.1748, 0.667], ["O", 0.9497, 0.4483, 0.6277], ["O", 0.6025, 0.9141, 0.7792], ["Si", 0.5678, 0.9444, 0.644], ["Si", 0.4055, 0.5511, 0.8119], ["O", 0.7195, 0.4858, 0.9692], ["O", 0.5232, 0.7387, 0.917], ["O", 0.4204, 0.8711, 0.8912], ["O", 0.9872, 0.6066, 0.6721], ["O", 0.2626, 0.5957, 0.8629], ["O", 0.4868, 0.5606, 0.7297], ["O", 0.2325, 0.4942, 0.7461], ["O", 0.5221, 0.1441, 0.6767], ["O", 0.1274, 0.3312, 0.8816], ["O", 0.0619, 0.0726, 0.8112], ["Al", 0.689, 0.3974, 0.9349], ["O", 0.8608, 0.6062, 0.8565], ["Si", 0.5648, 0.5684, 0.7593], ["Si", 0.9497, 0.4515, 0.6615], ["Si", 0.7344, 0.4743, 0.8719], ["O", 0.8278, 0.1559, 0.7635], ["O", 0.9334, 0.9586, 0.7643], ["O", 0.3928, 0.4788, 0.8883], ["Si", 0.0747, 0.999, 0.7821], ["Al", 0.0312, 0.7426, 0.8542], ["O", 0.8248, 0.1663, 0.85], ["Al", 0.6766, 0.0175, 0.75], ["O", 0.785, 0.2878, 0.8079], ["O", 0.573, 0.428, 0.8619], ["O", 0.2856, 0.2242, 0.8687], ["O", 0.6806, 0.107, 0.6417]]}, "definitions": "The barrier for holes is the channel's valence edge less the insulator's, and that for electrons is the insulator's conduction edge less the channel's. By our own rule, the glass's valence edge passes over one filled level for every 20 anions, which in oxides usually puts it 0.2 to 0.7 eV under the highest, and with nitrogen can put it further. Its conduction edge passes over up to as many empty levels that are spread over fewer than ten atoms.", "run_times": ["r²SCAN and HSE06 on the channel's crystal (4 atoms): 11 s on 16 vCPUs (Intel Xeon).", "melt, quench and vibrations of the glass with PET-MAD, 6 runs (116 atoms): 2,184 to 2,346 s each on 4 vCPUs (AMD EPYC).", "r²SCAN relaxation of the glass in the DFT code, 6 runs (116 atoms): 107 to 225 s each on 16 vCPUs (AMD EPYC, Intel Xeon).", "levels of the glass in the DFT code, once with HSE06 and twice with dielectric-dependent PBE0, 6 runs (116 atoms): 189 to 423 s each on 16 vCPUs (AMD EPYC).", "melt and quench of the insulator on the channel with PET-MAD, 10 runs (293 atoms): 692 to 1,812 s each on 16 vCPUs (AMD EPYC, Intel Xeon).", "r²SCAN relaxation of the stack in the DFT code, 10 runs (383 atoms): 244 to 848 s each on 16 vCPUs (AMD EPYC, Intel Xeon)."]}